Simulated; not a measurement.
{"step": "Ti(CH3CH(CH2)CH3)I3* → TiI3* + CH3CH(CH2)CH3*", "abbreviations": {"CH3CH(CH2)CH3": "isobutyl, C4H9"}, "face": "Al₃Ti(110)", "about": "Part of a network of reactions for the thermal atomic layer deposition of Al3Ti on itself. The slab was cut from the crystal at rev-vdW-DF2's lattice (a = 3.833, c = 8.610 Å), and is 8.1 Å thick, with its lowest 57% of atoms held and Al outermost. In rev-vdW-DF2 it had the lowest surface energy of 23 endings of 9 low-index faces that aren't polar, each in its smallest cell, at chemical potentials midway between those of the film's equilibria with its two neighbouring solids. In rev-vdW-DF2's tests of this slab with Cl, CO and an adatom, a finer k-mesh than the energies' moved an energy of adsorption by up to 0.03 eV (1.9%), a wider cell (where the site was the same) by 0.007 eV (0.5%), and more held layers by 0.07 eV (4.5%), where the percentages are of those energies' mean size.", "method": "Plane-wave PAW DFT in our DFT code. rev-vdW-DF2 made the structures and vibrations, from starts that learned potentials proposed, and r²SCAN+rVV10, optB88-vdW and RPBE are single points on those structures. optB88-vdW is close kin to rev-vdW-DF2, so their agreement shows little, and RPBE has no dispersion, so it binds large fragments too weakly. A star marks what is adsorbed. Each fragment is alone in its cell on a clean face, where a film that grows is crowded and rough. Energies are electronic, with no zero-point energy unless they say so. The slab is Al66Ti18, with its lowest 48 atoms held, in a cell of 1.40 nm² by 27.5 Å, with a dipole correction. Its k-mesh is 2×2 shifted for structures and 3×3 shifted for energies, which are extrapolated from a Gaussian smearing of 0.2 eV. Each energy had a search for lower electronic states. rev-vdW-DF2's also tested for a magnet, and the other methods have spin only where it found one. Wavenumbers are with the slab held still, so by the reduced mass the stretch of a bond to one of its atoms is too low, by up to about half where that atom is much the lighter. Reactants and products are each at their lowest found, and apart, from runs that aren't among those timed here. Atoms count as bonded within 1.22 times the sum of their covalent radii plus 0.1 Å, and hollows of different stacking aren't told apart.", "search": "The learned potential PET-MAD began 18 scans and 40 guesses with the bonds half made, and refined the lowest, which it also tried at 24 other places. Another learned potential climbed from 32 copies of the lowest tops. DFT tried 4 of the lowest paths, and a lower one may exist. Moves between sites and conformers are taken to be faster than the step. One calculator jumped between all these structures, which is the likely cause of any warning on its trajectory's energy.", "known_errors": ["Against 15 barriers of small molecules on Ru, Rh, Ir and NiAl, derived from measurements (three are those of functionals that match molecular beams, one of them RPBE), the mean absolute error was 0.41 eV (46% of the mean size) in rev-vdW-DF2, 0.50 (55%) in r²SCAN+rVV10, 0.35 (39%) in optB88-vdW and 0.16 (18%) in RPBE. On average rev-vdW-DF2 put the 7 from the gas 0.56 eV (77%) too low, the 5 splittings on the surface 0.29 eV (31%) too low and the 3 recombinations 0.28 eV (22%) too high. In rev-vdW-DF2, 29 differences between them of over 0.2 eV (0.87 on average) were 58% off, and 86% had the right sign. So rev-vdW-DF2 missed our pass mark (0.2 eV and 25%, with differences under 50% off and 85% right in sign). RPBE met it. Trends between faces are barely tested. No measured case had a halogen, a precursor or a large ligand, or was on Mo or a silicide.", "In all 26 whole reactions that were checked against tabulated enthalpies (of metal halides, carbonyls and RuO₄), all four methods put the way from the gaseous precursor to the film too far uphill, by a mean 1.6 to 1.9 eV a molecule (47% to 57% of the mean size). Their spread doesn't show this error, and how it's shared among the steps is unknown.", "A random 162 steps were searched again on PET-MAD alone, about three times as hard and from another seed. In rev-vdW-DF2 its top was over 0.1 eV lower (about 14% of a typical barrier) in 24, and that much higher in 11. Only 10 of the lower ones were converged saddles that lead to the products, and those were at most 0.5 eV lower.", "As a test of the program alone, VASP made r²SCAN+rVV10 single points on the same structures for 1099 steps of smaller fragments without spin. Its barriers differed from our DFT code's by a mean 0.004 eV (0.6% of their mean size), and by at most 0.03."], "outcome": "The top is a saddle that was converged on DFT's forces, with a negative curvature along its mode. DFT relaxations from its two sides gave the structures before and after it. Those could stop at 0.05 eV/Å, so either may be a shelf and no true minimum.", "top_above_the_reactants_eV": {"rev-vdW-DF2": 0.4, "r²SCAN+rVV10": 0.42, "optB88-vdW": 0.38, "RPBE": 0.3, "range": "0.12 eV, 32% of their mean size (0.04 eV without RPBE)"}, "reaction_energy_eV": {"rev-vdW-DF2": -0.05, "r²SCAN+rVV10": 0.02, "optB88-vdW": -0.06, "RPBE": -0.39, "range": "0.41 eV, 315% of their mean size (0.08 eV without RPBE)", "signs": "too near zero to tell"}, "rates": {"about": "By transition-state theory, at kT/h over the highest in free energy of the top and the two sides, with no tunnelling, diffusion or count of equivalent paths. Where two fragments meet, a constant is per site, and is to be multiplied by both coverages. The adsorbate's atoms vibrate harmonically on a rigid slab, with imaginary modes and those under 50 cm⁻¹ raised to that, which understates the entropy of what is loosely bound.", "°C": [200, 300, 400], "forward": {"rev-vdW-DF2_zero_point_change_to_the_top_eV": -0.01, "rev-vdW-DF2_prefactor_over_the_top_at_300_°C_per_s": "4.7e+12", "log10_rate_constant_per_s": {"rev-vdW-DF2": [8.4, 9.2, 9.7], "r²SCAN+rVV10": [8.3, 9.1, 9.6], "optB88-vdW": [8.6, 9.4, 9.9], "RPBE": [9.5, 10.1, 10.5], "range": [1.2, 1.0, 0.9], "range_without_RPBE": [0.3, 0.3, 0.3]}}, "backward": {"rev-vdW-DF2_zero_point_change_to_the_top_eV": 0.01, "rev-vdW-DF2_prefactor_over_the_top_at_300_°C_per_s": "2.8e+11", "log10_rate_constant_per_s": {"rev-vdW-DF2": [6.5, 7.3, 7.9], "r²SCAN+rVV10": [7.1, 7.9, 8.4], "optB88-vdW": [6.6, 7.5, 8.0], "RPBE": [3.9, 5.2, 6.1], "range": [3.2, 2.7, 2.3], "range_without_RPBE": [0.6, 0.6, 0.5]}}}, "in_rev-vdW-DF2": {"apart": {"Ti(CH3CH(CH2)CH3)I3*": "Ti to 4 Al and 1 Ti; C to 1 Al; I to 1 Al (×3)", "TiI3*": "Ti to 4 Al and 1 Ti; I to 1 Al (×2); I to 2 Al", "CH3CH(CH2)CH3*": "C to 1 Al"}, "along_the_path": {"before": {"eV_against_the_top_on_the_structures_mesh": -0.09, "parting_Ti1–C2_Å": 2.43, "bonded": "Ti to 4 Al and 1 Ti; C to 1 Al; I to 1 Al (×2); I to 2 Al"}, "top": {"eV_against_the_top_on_the_structures_mesh": 0.0, "parting_Ti1–C2_Å": 3.02, "bonded": "Ti to 4 Al and 1 Ti; C to 1 Al; I to 1 Al (×3)"}, "after": {"eV_against_the_top_on_the_structures_mesh": -0.13, "parting_Ti1–C2_Å": 3.93, "bonded": "Ti to 4 Al and 1 Ti; C to 1 Al; I to 1 Al (×3)"}}, "at_the_top": {"bonds_to_the_slab_Å": {"Ti1–Ti(s)": [2.76], "Ti1–Al(s)": [2.85, 2.95, 3.04, 3.04], "C2–Al(s)": [2.1], "I15–Al(s)": [2.7], "I16–Al(s)": [2.81], "I17–Al(s)": [2.82]}, "own_bonds_Å": {"C2–C5": 1.53, "C5–C7": 1.53, "C5–C11": 1.53, "Ti1–I15": 2.93, "Ti1–I16": 2.83, "Ti1–I17": 2.83}, "bader_charge_e": -1.5, "bader_charges_e": {"Ti1": 1.03, "C2": -0.67, "C5": 0.08, "C7": 0.01, "C11": 0.02, "I15": -0.64, "I16": -0.6, "I17": -0.6}, "work_function_eV": {"clean": 4.3, "with_it": 4.34}, "d_band_centre_of_the_bonded_atoms_when_clean_eV": 1.23, "moment_of_the_cell_μB": 0.52, "largest_move_of_a_slab_atom_Å": 0.24, "wavenumbers_cm-1": "53i 21 31 35 48 66 74 78 85 89 97 106 123 136 167 188 210 217 250 290 377 405 499 605 812 896 933 941 985 1043 1135 1147 1186 1280 1302 1342 1360 1378 1427 1434 1445 1451 2834 2848 2913 2928 2966 2977 2990 2996 3005", "structure_Å": "Ti1 0.00 0.00 1.55; C2 -1.26 2.65 2.25; H3 -1.92 3.51 1.98; H4 -0.26 3.10 2.38; C5 -1.79 2.09 3.57; H6 -1.32 1.11 3.79; C7 -3.30 1.90 3.52; H8 -3.61 1.24 2.69; H9 -3.80 2.87 3.39; H10 -3.68 1.45 4.45; C11 -1.40 3.03 4.73; H12 -0.31 3.13 4.80; H13 -1.78 2.65 5.69; H14 -1.83 4.03 4.56; I15 1.55 -2.17 2.77; I16 2.06 1.56 2.69; I17 -2.17 -1.47 2.61; Ti(s) 0.03 -0.08 -1.21; Al(s) -1.36 -2.24 0.02; Al(s) 1.40 2.08 0.01; Al(s) 1.40 -2.25 0.07; Al(s) -1.39 2.10 0.23"}}, "doubts": ["Some of these results are doubtful; see the notes after them."], "notes_on_the_results": {"doubts": ["Ti(CH3CH(CH2)CH3)I3* has a moment in r²SCAN+rVV10 that differs from rev-vdW-DF2's by over 2 μB, so that energy may include the slab's own magnetism.", "The top has a moment in r²SCAN+rVV10 that differs from rev-vdW-DF2's by over 2 μB, so that energy may include the slab's own magnetism.", "The top had the program's warning on its electronic state: unconfirmed state."]}, "run_times": ["a search for a fragment's poses with the learned potential PET-MAD (101 atoms): 1,091 s on 16 vCPUs (Intel Xeon).", "a search for a step's saddles with the learned potential PET-MAD (101 atoms): 751 s on 16 vCPUs (AMD EPYC).", "rev-vdW-DF2 search for a saddle and its ends in our DFT code, with the learned potential PET-MAD choosing the steps, 2 runs (101 atoms): 512 to 5,813 s each on 16 vCPUs (AMD EPYC, Intel Xeon).", "rev-vdW-DF2 relaxation of a slab in our DFT code (84 atoms): 22 s on 16 vCPUs (AMD EPYC).", "rev-vdW-DF2 single point on a slab in our DFT code, with a search for lower electronic states, 2 runs (84 atoms): 15 to 220 s each on 16 vCPUs (AMD EPYC).", "r²SCAN+rVV10 single point on a slab in our DFT code, with a search for lower electronic states (84 atoms): 85 s on 16 vCPUs (AMD EPYC).", "optB88-vdW single point on a slab in our DFT code, with a search for lower electronic states (84 atoms): 29 s on 16 vCPUs (AMD EPYC).", "RPBE single point on a slab in our DFT code, with a search for lower electronic states (84 atoms): 21 s on 16 vCPUs (AMD EPYC).", "searches for saddles and their ends with a learned potential, and not DFT (101 atoms): 33 s on one shared H100.", "rev-vdW-DF2 single point on a slab in our DFT code, with a search for lower electronic states (101 atoms): 275 s on 32 vCPUs (Intel Xeon).", "r²SCAN+rVV10 single point on a slab in our DFT code, with a search for lower electronic states (101 atoms): 892 s on 32 vCPUs (Intel Xeon).", "optB88-vdW single point on a slab in our DFT code, with a search for lower electronic states (101 atoms): 186 s on 32 vCPUs (Intel Xeon).", "RPBE single point on a slab in our DFT code, with a search for lower electronic states (101 atoms): 97 s on 32 vCPUs (Intel Xeon).", "rev-vdW-DF2 force constants of an adsorbate by finite differences in our DFT code, 3 runs (101 atoms): 668 to 1,692 s each on 16 vCPUs (AMD EPYC, Intel Xeon)."]}